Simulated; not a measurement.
{"property": "local vibrational modes of a defect", "host": "bulk 2H-MoS₂", "formula": "MoS2", "defect": "C on a site of S paired with N on a site of S", "symbol": "C_S–N_S", "charge": "-1", "space_group_of_the_host": "P6_3/mmc", "series": ["Local modes of C on a site of S paired with another defect, in bulk 2H-MoS₂", "Local modes of C_S–N_S in bulk 2H-MoS₂, by charge", "Local modes of C_S–N_S(-1) across hosts"], "method": "Every value is calculated by DFT, and not measured, in the plane-wave PAW program VASP 6.6.1, and is in the meta-GGA r²SCAN unless it's under another method's name. The cell has 72 sites, on the measured lattice (Physical Review B 65, 0921051, 2002), with one mean-value k-point, a cutoff of 500 eV and the PAW files C_GW_new, Mo_sv_GW, N_GW_new and S_GW. Its charge has a uniform background, and its forces no correction for that. Each run began with a rough one in PBEsol, from neutral atoms, whose mismatch in charge can set off a BRMIX warning there. The form and spin that it starts from were the lowest at this charge in HSE06, in a search of many sites, shapes and spins in our DFT code, on an earlier build, in which this charge is stable for some Fermi levels. That leaves out states whose carrier spreads into the host's bands. Such a search misses a lower form in about 4% of cases. r²SCAN relaxed that start, and moved each light atom (N#2 and C#1) by ±0.02 Å along three axes. The other force constants began as the perfect supercell's in r²SCAN, with guessed springs for new bonds. Those that a local mode needs were then calculated, by further moves along it, until at least 95% of it lay along calculated moves. That analysis is by our own code. To compare methods, the screened hybrid HSE06 and the GGAs PBEsol and RPBE were each set to relax the defect in that cell, and to move it there along the highest of those modes, up to three (only the highest of a degenerate set), allowing for a small change in their shape. All keep that one lattice. Each method's own would change its values. There is no dispersion term, spin–orbit coupling, temperature or zero-point expansion of the lattice.", "lab_check": "For modes of heavier atoms, r²SCAN passed a check against 45 measured lines in semiconductors, with none in an oxide. It found no mode for one. Its harmonic values of the rest were 2.0% off on average and 9% at worst, and its changes between defects in one host were 8% off, with the right sign in 269 of the 270 that were over 3%. HSE06 was about 2% off, and PBEsol and RPBE 3 to 4% too low. Over both H and heavier atoms, 45 isotope shifts were 4.6% off. Most of the measured lines were read in abstracts, reviews and tables, and no mode in a gap of the host's bands was among them.", "known_error": "In 95 defects in oxides, nitrides and other crystals with wide gaps, a cell of about twice this size changed local modes by 0.5% on average and 2.6% at most, but for one that relaxed otherwise. A 2×2×2 k-mesh changed those of about 120 defects by 0.2% on average and 3% at most. Harder PAW files at 950 eV changed 115 defects' modes by 0.5% on average and 7% at most. Moving every atom changed three defects' by at most 0.2%. A mode near a band's edge can count as local in one cell and not in another, and one can be missed if it's weakly localised, above all in a gap, or if it lies mostly on a displaced neighbour. Under 1,000 cm⁻¹ HSE06's values, which come from its forces, are now and then rough. ", "definitions": "A local mode here lies outside the perfect crystal's phonon bands (over 1% above their top, or in a gap and 2.5% clear of them), and has at least 30% of its kinetic energy on the light atoms and their neighbours. The defect's other atoms may have modes of their own, which are given apart, and only where they were calculated and lie over 2% above the bands. The point group is that of the atoms within about 3 Å of the defect, to 0.05 Å. Modes that it makes degenerate are given as one, at their mean, since the cell's shape and its k-points can split them, and can lower the point group too. Wavenumbers are harmonic unless they're called anharmonic, and are for each element's commonest isotope. Whether a mode shows in infrared absorption or Raman scattering isn't calculated. A light atom's force constants and own wavenumbers are with every other atom held, along its three principal axes, and aren't lines of a spectrum. Its quartiles are those of the wavenumbers among which its kinetic energy along that axis is shared once all atoms move. Inside the host's bands these are rough, since they rest mostly on the perfect crystal's force constants, and are no sharp lines. A small v is a vacancy.", "structure_in_r²SCAN": {"shape": "One C lies 0.79 Å from a 3-fold site of S, with 1 N at 1.57 Å and 3 Mo at 2.02 Å. One N lies 0.75 Å from a 3-fold site of S, with 1 C at 1.57 Å and 3 Mo at 2.04 Å. Those two atoms are 1.57 Å apart.", "point_group": "C3v", "atoms_Å": {"C#1": "0.000 0.000 0.000", "N#2": "0.000 0.001 -1.569", "Mo#3": "-0.001 -1.870 -0.764", "Mo#4": "-1.623 0.935 -0.764", "Mo#5": "1.623 0.936 -0.763"}, "largest_force_left_eV/Å": 0.009}, "electrons_in_r²SCAN": {"net_spin_μB": 0, "least_gap_within_one_spin_at_the_k_point_eV": 1.22, "energies_of_other_net_spins_above_it_unrelaxed_eV": {"2 μB": 1.2}}, "top_of_the_host's_phonon_bands_in_r²SCAN": "476 cm⁻¹, from the force constants of a perfect cell of 120 sites. Those lack the long-range field of the longest longitudinal optical waves, which may lie higher, or in a gap. Without that field a gap among the optical bands can also close, and a mode in it then isn't listed.", "local_modes": [{"r²SCAN_wavenumber_cm⁻¹": 734, "degeneracy": 2, "split_in_this_cell_into_cm⁻¹": [736, 733], "lies": "54% above the host's phonon bands", "shares_of_its_kinetic_energy": {"C#1": 0.92, "Mo#3": 0.03, "Mo#4": 0.02, "Mo#5": 0.02}, "isotopes_in_r²SCAN": [{"change": "¹³C in place of ¹²C at C#1", "wavenumber_cm⁻¹": 708, "shift_cm⁻¹": -25.8}], "by_method_cm⁻¹": {"r²SCAN": 736, "HSE06": 753, "PBEsol": 719, "RPBE": 718}, "methods'_range_as_%_of_their_mean": 4.7}, {"r²SCAN_wavenumber_cm⁻¹": 721, "degeneracy": 1, "lies": "52% above the host's phonon bands", "motion": "It's shared by C#1 and N#2.", "shares_of_its_kinetic_energy": {"C#1": 0.54, "N#2": 0.39, "Mo#4": 0.03, "Mo#5": 0.03}, "moves_for_a_longest_of_1": {"C#1": "0.00 -0.13 0.99", "N#2": "0.00 -0.01 -0.79", "Mo#3": "0.00 -0.06 0.00", "Mo#4": "-0.07 0.04 -0.01", "Mo#5": "0.07 0.04 -0.01"}, "changes_of_bonds_with_those_moves": {"C#1–N#2": 1.78, "N#2–Mo#3": 0.37, "N#2–Mo#5": 0.38, "N#2–Mo#4": 0.38, "C#1–Mo#3": 0.31, "C#1–Mo#5": 0.51, "C#1–Mo#4": 0.51}, "direction_of_C#1's_move": "8° from the c axis", "isotopes_in_r²SCAN": [{"change": "¹⁵N in place of ¹⁴N at N#2", "wavenumber_cm⁻¹": 712, "shift_cm⁻¹": -9.3}, {"change": "¹³C in place of ¹²C at C#1", "wavenumber_cm⁻¹": 706, "shift_cm⁻¹": -15.8}], "by_method_cm⁻¹": {"r²SCAN": 721, "HSE06": 795, "PBEsol": 750, "RPBE": 686}, "methods'_range_as_%_of_their_mean": 14.7}, {"r²SCAN_wavenumber_cm⁻¹": 642, "degeneracy": 2, "split_in_this_cell_into_cm⁻¹": [644, 641], "lies": "35% above the host's phonon bands", "shares_of_its_kinetic_energy": {"N#2": 0.91, "Mo#3": 0.02, "Mo#4": 0.02, "Mo#5": 0.02}, "isotopes_in_r²SCAN": [{"change": "¹⁵N in place of ¹⁴N at N#2", "wavenumber_cm⁻¹": 622, "shift_cm⁻¹": -19.8}], "by_method_cm⁻¹": {"r²SCAN": 644, "HSE06": 660, "PBEsol": 639, "RPBE": 627}, "methods'_range_as_%_of_their_mean": 5.1}, {"r²SCAN_wavenumber_cm⁻¹": 248, "degeneracy": 1, "lies": "in the gap between the host's phonon bands, from 241 to 287 cm⁻¹", "motion": "It's mostly a motion of other atoms, with under a tenth of its kinetic energy on N#2 and C#1.", "shares_of_its_kinetic_energy": {"Mo#5": 0.21, "Mo#4": 0.2, "Mo#3": 0.17, "C#1": 0.03}, "moves_for_a_longest_of_1": {"C#1": "-0.01 -0.04 1.00", "N#2": "0.00 -0.03 -0.70", "Mo#3": "0.03 0.87 -0.01", "Mo#4": "0.87 -0.40 -0.01", "Mo#5": "-0.88 -0.44 -0.01"}, "changes_of_bonds_with_those_moves": {"C#1–N#2": 1.7, "N#2–Mo#3": -0.55, "N#2–Mo#5": -0.61, "N#2–Mo#4": -0.59, "C#1–Mo#3": -0.46, "C#1–Mo#5": -0.5, "C#1–Mo#4": -0.49}, "isotopes_in_r²SCAN": [{"change": "¹³C in place of ¹²C at C#1", "wavenumber_cm⁻¹": 247, "shift_cm⁻¹": -0.3}]}], "light_atoms_in_r²SCAN": [{"atom": "N#2", "neighbours_Å": {"C#1": 1.569, "Mo#3": 2.037, "Mo#5": 2.038, "Mo#4": 2.038}, "principal_axes": [{"axis": "-1.00 -0.07 0.00", "force_constant_eV/Å²": 19.8, "own_wavenumber_cm⁻¹": 620, "quartiles_cm⁻¹": [640, 640, 640]}, {"axis": "-0.07 1.00 -0.01", "force_constant_eV/Å²": 19.7, "own_wavenumber_cm⁻¹": 618, "quartiles_cm⁻¹": [640, 640, 640]}, {"axis": "0.00 0.01 1.00", "force_constant_eV/Å²": 15.5, "own_wavenumber_cm⁻¹": 549, "quartiles_cm⁻¹": [430, 430, 720]}]}, {"atom": "C#1", "neighbours_Å": {"N#2": 1.569, "Mo#3": 2.02, "Mo#5": 2.022, "Mo#4": 2.023}, "principal_axes": [{"axis": "-0.98 -0.20 0.00", "force_constant_eV/Å²": 22.3, "own_wavenumber_cm⁻¹": 711, "quartiles_cm⁻¹": [740, 740, 740]}, {"axis": "-0.20 0.98 0.01", "force_constant_eV/Å²": 22.1, "own_wavenumber_cm⁻¹": 708, "quartiles_cm⁻¹": [730, 730, 730]}, {"axis": "0.00 -0.02 1.00", "force_constant_eV/Å²": 15.3, "own_wavenumber_cm⁻¹": 589, "quartiles_cm⁻¹": [430, 720, 720]}]}], "bonds_by_method_Å": {"C#1–N#2": {"r²SCAN": 1.569, "HSE06": 1.529, "PBEsol": 1.548, "RPBE": 1.597}}, "host_crystal": {"primitive_cell_Å": ["3.1690 0.0000 0.0000", "-1.5845 2.7444 0.0000", "0.0000 0.0000 12.3240"], "supercell_matrices": {"72 sites": [[2, 4, 0], [2, -2, 0], [-1, 0, -1]]}}, "run_times": ["r²SCAN relaxation, force constants and local modes, in VASP, in the small cell (72 atoms): 6,595 s on 16 vCPUs (AMD EPYC).", "HSE06 relaxation and displacements, in VASP, in the small cell (72 atoms): 4,474 s on 32 vCPUs (Intel Xeon).", "PBEsol relaxation and displacements, in VASP, in the small cell (72 atoms): 554 s on 16 vCPUs (Intel Xeon).", "RPBE relaxation and displacements, in VASP, in the small cell (72 atoms): 386 s on 16 vCPUs (AMD EPYC).", "r²SCAN single point at another spin, in VASP, in the small cell (72 atoms): 512 s on 16 vCPUs (Intel Xeon)."]}